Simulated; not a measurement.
{"title": "Re dissolved in TaSi₂", "series": ["Guests in TaSi₂, between the sites", "Guests in TaSi₂, on the Si site", "Guests in TaSi₂, on the Ta site", "Re in silicides, between the sites", "Re in silicides, on a metal's site", "Re in silicides, on a non-metal's site"], "method": "Plane-wave PAW DFT in our DFT code, in a neutral periodic cell of the ideal crystal, of fixed size, at 0 K, with no zero-point energy or spin–orbit coupling. The learned potential PET-OMat-S 1.0 proposed starting structures, and gives none of the values. r²SCAN relaxed them with quicker settings: a 2×2×2 k-mesh, a smearing of 0.2 eV, coarser grids, larger cores for a host's late metals, and plane waves that fade out around 390 eV. r²SCAN's energies are single points at those structures, on a 5×5×5 mesh (interpolated from a coarser one) with that cutoff at 450 eV and a search for lower electronic and magnetic states, and are extrapolated from a smearing of 0.1 eV to none. PBEsol, RPBE and optB86b-vdW gave single points on the coarse mesh, with spin only where r²SCAN has moments and with those structures stretched to each one's own lattice, and take r²SCAN's correction for the mesh. Tantalum has 13 valence electrons.", "definitions": "A solution energy is that of putting one guest atom in the crystal, and is positive where that costs energy. The guest comes from hexagonal close-packed Re. A removed host atom goes to a reservoir at either of two limits. Each is where the host meets that pure element (body-centred cubic Ta; diamond-cubic Si) or, if that comes first, where the other element's vacancies cost nothing. Each method has its own limits, which are named as in r²SCAN. These are outer bounds, which ignore antisites, the host's other compounds and any that the guest would form. A relaxation volume is by how much the defect would swell the crystal at a fixed shape (which the bulk modulus also assumes), from the cell's pressure. The strain energy is roughly what that swelling would take off the solution energy, and hasn't been taken off. A route's highest saddle includes the making of any vacancy, and so is its activation energy in equilibrium, along its easiest direction. Routes and sites that aren't listed aren't compared, and may be lower.", "known_errors": "These solution energies haven't been checked against measurements. Interstitials' barriers in compounds haven't been checked against measurements. In compounds, activation energies were on average 51% off the measured ones, and 9 of 10 were too high. That misses our mark for the values. In tests, a final mesh 1.6 times as dense moved 9 solution energies by 0.03 eV on average (0.9% of their size, and 0.06 eV at most). Cells of twice the size moved 15 solution energies by 0.05 eV on average (1.4% of their size, and 0.19 eV at most). VASP in our DFT code's place moved 9 solution energies by 0.01 eV on average (0.3% of their size, and 0.03 eV at most).", "doubts": ["Some of these results are doubtful; see the notes after them."], "host": {"name": "TaSi₂", "structure": "CrSi₂ type", "space_group": "P6_222 (180)", "r²SCAN lattice constants, Å": [4.777, 4.777, 6.556], "r²SCAN bulk modulus, GPa": 196, "supercell": "162 sites, at least 13.11 Å from their images", "formation energy, eV per atom": {"r²SCAN": -0.46, "PBEsol": -0.58, "RPBE": -0.44, "optB86b-vdW": -0.45}, "r²SCAN mean Bader charges, e": {"Ta": 0.94, "Si": -0.47}, "r²SCAN chemical potentials, in eV from the pure elements'": {"Ta-rich": {"Ta": 0.0, "Si": -0.69}, "Si-rich": {"Ta": -1.38, "Si": 0.0}}}, "sites": {"on the Ta site": {"solution energy, eV": {"against pure Ta": {"r²SCAN": 0.82, "PBEsol": 0.8, "RPBE": 0.82, "optB86b-vdW": 0.84}, "Ta-rich": {"r²SCAN": 0.82, "PBEsol": 0.8, "RPBE": 0.82, "optB86b-vdW": 0.84}, "Si-rich": {"r²SCAN": -0.56, "PBEsol": -0.94, "RPBE": -0.52, "optB86b-vdW": -0.52}}, "agreement": "r²SCAN, PBEsol, RPBE and optB86b-vdW put its value against pure Ta from 0.80 to 0.84 eV, a spread of 5% of r²SCAN's value.", "in r²SCAN": {"guest's nearest atoms' distances, Å": {"Si": [2.57, 2.57, 2.57, 2.57, 2.7, 2.7, 2.7, 2.71, 2.82, 2.82], "Ta": [3.26, 3.26, 3.26, 3.26]}, "guest's Bader charge, e": -0.54, "guest's Bader volume, Å³": 17.9, "guest's moment, μB": 0.0, "relaxation volume, Å³": -5.1, "those distances in the perfect crystal, Å": {"Si": [2.6, 2.6, 2.6, 2.6, 2.72, 2.72, 2.72, 2.72, 2.83, 2.83], "Ta": [3.24, 3.24, 3.24, 3.24]}, "guest's distance from the site, Å": 0.0, "largest move of a host atom, Å": 0.03, "strain energy of the fixed cell, eV": 0.01, "atoms around the guest (x y z from it, Å)": "Si 1.23 0.63 2.17; Si -1.23 -0.63 2.17; Si 1.23 -0.63 -2.17; Si -1.23 0.63 -2.17; Si 2.37 -1.31 0.01; Si 2.37 1.31 -0.01; Si -2.37 1.31 0.01; Si -2.37 -1.31 -0.01; Si 0.00 -2.82 0.00; Si 0.00 2.82 0.00; Ta 1.21 -2.08 2.20; Ta -1.21 2.08 2.20; Ta -1.21 -2.08 -2.20; Ta 1.21 2.08 -2.20"}}, "on the Si site": {"solution energy, eV": {"against pure Si": {"r²SCAN": 2.35, "PBEsol": 2.46, "RPBE": 2.16, "optB86b-vdW": 2.24}, "Ta-rich": {"r²SCAN": 1.66, "PBEsol": 1.59, "RPBE": 1.49, "optB86b-vdW": 1.56}, "Si-rich": {"r²SCAN": 2.35, "PBEsol": 2.46, "RPBE": 2.16, "optB86b-vdW": 2.24}}, "agreement": "r²SCAN, PBEsol, RPBE and optB86b-vdW put its value against pure Si from 2.16 to 2.46 eV, a spread of 13% of r²SCAN's value.", "in r²SCAN": {"guest's nearest atoms' distances, Å": {"Si": [2.56, 2.57, 2.66, 2.72, 2.72, 3.17, 3.19, 3.27, 3.28], "Ta": [2.65, 2.66, 2.75, 2.76, 2.77]}, "guest's Bader charge, e": -0.71, "guest's Bader volume, Å³": 17.5, "guest's moment, μB": 0.0, "relaxation volume, Å³": 5.2, "those distances in the perfect crystal, Å": {"Si": [2.55, 2.55, 2.62, 2.83, 2.83, 3.15, 3.15], "Ta": [2.6, 2.6, 2.72, 2.72, 2.83]}, "guest's distance from the site, Å": 0.07, "largest move of a host atom, Å": 0.08, "strain energy of the fixed cell, eV": 0.01, "atoms around the guest (x y z from it, Å)": "Si -1.19 0.62 2.19; Si -0.06 -1.33 -2.20; Ta 1.21 -0.68 2.25; Si -2.30 -1.32 -0.01; Ta 0.01 1.39 -2.27; Si 2.38 -1.31 -0.03; Si 0.05 2.72 0.01; Ta -0.01 -2.75 -0.03; Ta -2.39 1.37 0.01; Ta 2.40 1.39 -0.01; Si -1.20 -1.97 2.17; Si -2.32 -0.05 -2.19; Si 1.18 2.12 2.19; Si 2.42 -0.03 -2.21"}}, "added, as an interstitial": {"solution energy, eV": {"r²SCAN": 4.28, "PBEsol": 4.39, "RPBE": 3.98, "optB86b-vdW": 4.09}, "agreement": "r²SCAN, PBEsol, RPBE and optB86b-vdW put it from 3.98 to 4.39 eV, a spread of 10% of r²SCAN's value.", "in r²SCAN": {"form": "The guest lies off the sites, 1.78 Å from the nearest.", "guest's nearest atoms' distances, Å": {"Si": [2.24, 2.24, 2.24, 2.24], "Ta": [2.72, 2.72, 2.72, 2.72]}, "guest's Bader charge, e": -2.53, "guest's Bader volume, Å³": 20.8, "guest's moment, μB": 0.0, "relaxation volume, Å³": 25.0, "atoms around the guest (x y z from it, Å)": "Si -1.61 -0.79 -1.35; Si 1.60 0.79 -1.34; Si 1.60 -0.78 1.35; Si -1.60 0.79 1.35; Ta 1.29 -2.13 -1.08; Ta -1.29 2.13 -1.08; Ta -1.29 -2.13 1.09; Ta 1.29 2.13 1.09; Ta 0.00 0.00 -3.23; Ta 0.00 0.00 3.23", "strain energy of the fixed cell, eV": 0.16}}}, "compared": {"Ta-rich": {"lowest of these sites": {"r²SCAN": "Ta site", "PBEsol": "Ta site", "RPBE": "Ta site", "optB86b-vdW": "Ta site"}, "each route's highest saddle over the guest on its lowest site, eV": {"as an interstitial": {"r²SCAN": 5.21, "PBEsol": 5.24, "RPBE": 4.81, "optB86b-vdW": 4.9}, "by Ta vacancies": {"r²SCAN": 8.99, "PBEsol": 8.78, "RPBE": 8.2, "optB86b-vdW": 8.39}}, "lowest of these routes": {"r²SCAN": "as an interstitial", "PBEsol": "as an interstitial", "RPBE": "as an interstitial", "optB86b-vdW": "as an interstitial"}}, "Si-rich": {"lowest of these sites": {"r²SCAN": "Ta site", "PBEsol": "Ta site", "RPBE": "Ta site", "optB86b-vdW": "Ta site"}, "each route's highest saddle over the guest on its lowest site, eV": {"as an interstitial": {"r²SCAN": 6.59, "PBEsol": 6.98, "RPBE": 6.14, "optB86b-vdW": 6.26}, "by Ta vacancies": {"r²SCAN": 7.61, "PBEsol": 7.04, "RPBE": 6.87, "optB86b-vdW": 7.03}}, "lowest of these routes": {"r²SCAN": "as an interstitial", "PBEsol": "as an interstitial", "RPBE": "as an interstitial", "optB86b-vdW": "as an interstitial"}}}, "notes_on_the_results": {"doubts": ["The route by Ta vacancies has doubts, which its own record lists."]}, "run_times": ["r²SCAN relaxation of the perfect supercell, in our DFT code (162 atoms): 145 s on 16 vCPUs (AMD EPYC).", "r²SCAN single points at the full cutoff, on the fine mesh with a search for lower electronic states, and on the coarse mesh, in our DFT code (162 atoms): 478 s on 32 vCPUs (AMD EPYC).", "single points in PBEsol, RPBE, optB86b-vdW, in our DFT code (162 atoms): 154 s on 8 vCPUs (AMD EPYC).", "relaxations of a reference crystal or molecule in each functional, in our DFT code, 8 runs (1 to 9 atoms): 5 to 46 s each on 8 vCPUs (AMD EPYC).", "a search for single sites' forms with the learned potential PET-OMat-S 1.0, which only proposes structures, 2 runs (162 atoms): 54 to 119 s each on 4 vCPUs (AMD EPYC, Intel Xeon).", "r²SCAN relaxations of one site, in our DFT code, 2 runs (162 atoms): 315 to 369 s each on 8 vCPUs (AMD EPYC).", "r²SCAN single points at the full cutoff, on the fine mesh with a search for lower electronic states, and on the coarse mesh, in our DFT code, 6 runs (162 to 163 atoms): 35 to 51 s each on one H100.", "single points in PBEsol, RPBE, optB86b-vdW, in our DFT code, 3 runs (162 to 163 atoms): 11 to 27 s each on one H100.", "a search for forms and paths with the learned potential PET-OMat-S 1.0, which only proposes structures (163 atoms): 1,181 s on 8 vCPUs (AMD EPYC).", "a stretch of the search for the lowest path, which is many r²SCAN relaxations and elastic bands, in our DFT code (163 atoms): 420 s on one H100."]}